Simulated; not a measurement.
{"formula": "C3H8BrNPd", "space_group": "P2_1/c", "property": "orbital make-up of the electronic states", "method": {"name": "r²SCAN+rVV10, with Löwdin's projections of the states", "program": "our DFT code", "known_error": "In our tests on 61 crystals, our DFT code and VASP agreed within 0.05 eV on a centre and 1 point on a share nine times in ten, but another choice of orbitals often changes a share by 10 to 60% of itself, and typically moves a centre by 0.1 eV, or by 0.3 for an early metal's d and 0.7 for a metal's p."}, "notes": ["Our DFT code projects the states on free atoms' orbitals, made orthogonal by Löwdin's method, and our own script averages over energy, so counts and shares are approximate.", "A shell's centre is the mean energy of the middle 80% of its filled states, over all its element's atoms, and its marks are the means around their 10% and 90% points. Its count includes its share of the bonds, so a formally empty shell has one too.", "What a shell has below the lowest energy that is counted, as in the 2s bands of N, O and F, is left out, so its count can be short.", "Energies are from the valence-band top, and states are counted down to −12 eV. A shell may have gaps between its marks, so its centre is a mean and needn't be a level. Weight in a distant band can pull a mark far out, and the centre too.", "The shares of the highest filled and the lowest empty state are means over any states that are degenerate with them. Those within 0.3 eV can differ, since a flatter band nearby can outweigh that state.", "The rest of the states lies in shells that aren't named, such as most elements' outer s, or in no orbital, as between the atoms. Most metals' empty p shells aren't projected on, so their neighbours' counts and shares take in part of that weight.", "These states are calculated without spin–orbit coupling, which would split Br 4p.", "The remaining notes are on the crystal's structure and ground state.", "In a crystal of molecules, the gap in r²SCAN+rVV10 was typically 35 to 45% narrower than by G₀W₀ in our tests."], "values": {"filled_shells": {"N 2p": {"electrons_per_atom": 4.3, "centre_eV": -5.78, "lower_mark_eV": -7.2, "upper_mark_eV": -1.9}, "H 1s": {"electrons_per_atom": 0.6, "centre_eV": -5.97, "lower_mark_eV": -8.7, "upper_mark_eV": -2.9}, "Pd 4d": {"electrons_per_atom": 8.9, "centre_eV": -1.07, "lower_mark_eV": -3.9, "upper_mark_eV": -0.1}, "C 2p": {"electrons_per_atom": 3.0, "centre_eV": -4.47, "lower_mark_eV": -7.9, "upper_mark_eV": -1.3}, "Br 4p": {"electrons_per_atom": 5.6, "centre_eV": -1.36, "lower_mark_eV": -2.8, "upper_mark_eV": -0.2}}, "shares_within_0.3_eV_of_the_valence_band_top_percent": {"Pd 4d": 62, "Br 4p": 24, "C 2p": 6, "N 2p": 2, "H 1s": 1, "the rest": 4}, "shares_within_0.3_eV_of_the_conduction_band_bottom_percent": {"C 2p": 41, "Pd 4d": 34, "Br 4p": 8, "N 2p": 4, "H 1s": 2, "the rest": 11}, "shares_of_the_highest_filled_state_percent": {"Pd 4d": 60, "Br 4p": 22, "C 2p": 11, "H 1s": 1, "N 2p": 1, "the rest": 6}, "shares_of_the_lowest_empty_state_percent": {"C 2p": 40, "Pd 4d": 34, "Br 4p": 8, "N 2p": 3, "H 1s": 2, "the rest": 13}}, "structure": {"cell": {"a": 5.877, "b": 11.173, "c": 10.171, "beta": 117.05}, "sites": [["N", "4e", 0.2595, 0.1463, 0.4178], ["H", "4e", 0.1574, 0.2185, 0.3588], ["H", "4e", 0.1775, 0.1154, 0.4806], ["H", "4e", 0.1873, 0.0707, 0.9855], ["H", "4e", 0.2112, 0.6473, 0.5427], ["H", "4e", 0.4409, 0.1732, 0.4869], ["H", "4e", 0.3018, 0.5829, 0.2237], ["H", "4e", 0.5382, 0.6267, 0.6926], ["H", "4e", 0.4837, 0.2092, 0.1836], ["Pd", "4e", 0.2761, 0.0166, 0.2696], ["C", "4e", 0.3451, 0.0357, 0.085], ["C", "4e", 0.3547, 0.5869, 0.6196], ["C", "4e", 0.5088, 0.1132, 0.1977], ["Br", "4e", 0.0667, 0.6396, 0.8566]], "relaxed_in": "r²SCAN+rVV10", "starting_structure": "a measured one from the Crystallography Open Database"}, "ground_state": {"method": "r²SCAN+rVV10", "program": "our DFT code", "energy_above_hull_meV_per_atom": 161, "magnetic_order": "none"}, "run_times": {"this_property": ["Our DFT code, r²SCAN+rVV10 single point with density of states (56 atoms, 45 k-points, 300-point k-mesh for the density of states): 58 s on 16 vCPUs (AMD EPYC)."]}}